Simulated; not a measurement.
{"formula": "Fe2OF3", "space_group": "Pmn2_1", "property": "altermagnetism and spin splitting", "method": {"name": "r²SCAN+U (U = 2.5 eV on Fe)", "program": "dft", "known_error": "Its classing of a given order agreed with a second analysis for all 137 antiferromagnets in our tests, so it is as sure as the calculated order and structure."}, "notes": ["These values belong to the calculated collinear order, which may well not be the real one, and another order would have others.", "The remaining notes are on the crystal's structure and ground state.", "In our tests on five chlorides and bromides, the gap in r²SCAN with a U was up to 1.5 eV too narrow. We have tested no fluoride, whose gap may be several eV too narrow.", "r²SCAN+U can choose the wrong magnetic order, or give one to a crystal that really has none."], "caution": "The crystal's structure or ground state is in some doubt; see the notes after the results.", "structure": {"cell": {"a": 3.117, "b": 9.453, "c": 4.742}, "sites": [["Fe", "2a", 0, 0.1307, 0], ["Fe", "2a", 0, 0.6403, 0.0568], ["O", "2a", 0, 0.2819, 0.7113], ["F", "2a", 0, 0.4742, 0.3235], ["F", "2a", 0, 0.7626, 0.7217], ["F", "2a", 0, 0.9841, 0.3059]], "relaxed_in": "r²SCAN+U (U = 2.5 eV on Fe)", "starting_structure": "a calculated one from the Alexandria database"}, "values": {"is_altermagnet": false, "largest_spin_moment_within_a_sphere_μB": 3.85, "best_other_order_less_best_altermagnet_meV_per_magnetic_atom": -4.9}, "ground_state": {"method": "r²SCAN+U", "program": "dft", "energy_above_hull_meV_per_atom": 32, "magnetic_order": "antiferromagnetic"}, "notes_on_the_results": {"notes": ["In the calculated order, spins are opposed in all of the Fe1–Fe1 pairs at 3.12 Å and in all of the Fe2–Fe2 pairs at 3.12 Å. An element's sites are numbered as they come in the structure. The real crystal's pattern can be another.", "It isn't an altermagnet, since a translation takes one spin's atoms to the other's, which makes the two spins' bands the same at every k-point. Of the orders that were searched, the best altermagnet lies 4.9 meV per Fe higher.", "The remaining notes are on the crystal's structure and ground state.", "In its magnetic order, a distortion strains the crystal by up to 0.5% and shifts atoms by up to 0.04 Å, which is averaged out in the structure that is given."]}}